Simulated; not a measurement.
{"formula": "CsBaPO4", "space_group": "P2_1/m", "property": "orbital make-up of the electronic states", "method": {"name": "r²SCAN, with Löwdin's projections of the states", "program": "our DFT code", "known_error": "In our tests on 61 crystals, our DFT code and VASP agreed within 0.05 eV on a centre and 1 point on a share nine times in ten, but another choice of orbitals often changes a share by 10 to 60% of itself, and typically moves a centre by 0.1 eV, or by 0.3 for an early metal's d and 0.7 for a metal's p."}, "notes": ["Our DFT code projects the states on free atoms' orbitals, made orthogonal by Löwdin's method, and our own script averages over energy, so counts and shares are approximate.", "A shell's centre is the mean energy of the middle 80% of its filled states, over all its element's atoms, and its marks are the means around their 10% and 90% points. Its count includes its share of the bonds, so a formally empty shell has one too.", "What a shell has below the lowest energy that is counted, as in the 2s bands of N, O and F, is left out, so its count can be short.", "Energies are from the valence-band top, and states are counted down to −12 eV, or −17 for Cs 5p and Ba 5p. A shell may have gaps between its marks, so its centre is a mean and needn't be a level. Weight in a distant band can pull a mark far out, and the centre too.", "The shares of the highest filled and the lowest empty state are means over any states that are degenerate with them. Those within 0.3 eV can differ, since a flatter band nearby can outweigh that state.", "The empty d shell of Ba is projected on for the shares, and not for the counts.", "The empty d shell of Cs isn't projected on, so the other atoms' shares take in part of that weight.", "The d shell of Ba is wide enough to take in part of the neighbours' states, so its weight in the filled states can be too high.", "These states are calculated without spin–orbit coupling, which would split Ba 5p and Cs 5p.", "The remaining notes are on the crystal's structure and ground state.", "The gap in r²SCAN is typically 20 to 30% too narrow, by our tests."], "caution": "Some of these results are doubtful; see the notes after them.", "values": {"filled_shells": {"Cs 5p": {"electrons_per_atom": 6.0, "centre_eV": -6.56, "lower_mark_eV": -6.9, "upper_mark_eV": -5.8}, "Ba 5p": {"electrons_per_atom": 5.9, "centre_eV": -10.28, "lower_mark_eV": -10.4, "upper_mark_eV": -9.2}, "P 3p": {"electrons_per_atom": 1.1, "centre_eV": -4.17, "lower_mark_eV": -4.8, "upper_mark_eV": -3.1}, "O 2p": {"electrons_per_atom": 5.2, "centre_eV": -1.93, "lower_mark_eV": -5.0, "upper_mark_eV": -0.2}}, "shares_within_0.3_eV_of_the_valence_band_top_percent": {"O 2p": 96, "Ba 5d": 2, "the rest": 2}, "shares_within_0.3_eV_of_the_conduction_band_bottom_percent": {"O 2p": 2, "Ba 5d": 1, "the rest": 97}, "shares_of_the_highest_filled_state_percent": {"O 2p": 96, "Ba 5d": 1, "the rest": 3}, "shares_of_the_lowest_empty_state_percent": {"Ba 5d": 1, "O 2p": 1, "the rest": 98}}, "structure": {"cell": {"a": 6.177, "b": 5.785, "c": 8.19, "beta": 103.03}, "sites": [["Cs", "2e", 0.2271, 0.25, 0.4548], ["Ba", "2e", 0.2621, 0.25, 0.9562], ["P", "2e", 0.7168, 0.25, 0.8152], ["O", "2e", 0.8431, 0.25, 0.0029], ["O", "2e", 0.8861, 0.25, 0.7028], ["O", "4f", 0.4349, 0.5339, 0.2152]], "relaxed_in": "r²SCAN", "starting_structure": "a calculated one from the Alexandria database"}, "ground_state": {"method": "r²SCAN", "program": "our DFT code", "energy_above_hull_meV_per_atom": 27, "magnetic_order": "none"}, "notes_on_the_results": {"notes": ["The highest energy at which Cs 5p holds most of the states is −5.95 eV, and the next band begins 1.45 eV above that. The highest energy at which Ba 5p holds most of the states is −10.10 eV, and the next band begins 3.00 eV above that.", "The rest of the states lies in shells that aren't named, such as most elements' outer s, or in no orbital, as between the atoms. At the conduction-band bottom it is so large that the named shells are a poor description. Most metals' empty p shells aren't projected on, so their neighbours' counts and shares take in part of that weight.", "The remaining notes are on the crystal's structure and ground state.", "The crystal lies 27 meV per atom above another structure of this formula, one built by analogy with a form of KBaPO₄, in space group Pnma."]}, "run_times": {"this_property": ["Our DFT code, r²SCAN single point with density of states, 2 runs (14 atoms, 80 k-points, 630-point k-mesh for the density of states): 21 to 36 s each on 16 vCPUs (AMD EPYC).", "Of these, the runs added for the analysis of the shells (methods run: r²SCAN) used 9.6 vCPU-minutes.", "Of these, the runs added for the analysis of the band edges (methods run: r²SCAN) used 5.6 vCPU-minutes.", "A calculation may also rest on runs that weren't added for it."]}}